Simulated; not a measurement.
{"formula": "Cr9(PO4)8", "space_group": "P-1", "property": "band gap", "method": {"name": "HSE06, without phonons or spin–orbit coupling", "program": "dft", "known_error": "In our tests on 44 magnetic insulators of 3d metals, HSE06 missed the measured gap, mostly an edge of absorption, by 0.7 eV on average, and was usually too wide."}, "notes": ["HSE06 can hold up moments and open a false gap in a compound that is really a metal, as many with one d electron or a mixed valence are.", "Coordinates of k are in the reciprocal axes of the conventional cell.", "The remaining notes are on the crystal's structure and ground state.", "r²SCAN+U can choose the wrong magnetic order, or give one to a crystal that really has none."], "caution": "The crystal's structure or ground state is in some doubt; see the notes after the results.", "structure": {"cell": {"a": 8.519, "b": 8.714, "c": 9.091, "alpha": 103.54, "beta": 109.68, "gamma": 99.67}, "sites": [["Cr", "1a", 0, 0, 0], ["Cr", "1e", 0.5, 0.5, 0], ["Cr", "1f", 0.5, 0, 0.5], ["Cr", "2i", 0.1226, 0.2887, 0.5652], ["Cr", "2i", 0.2989, 0.6688, 0.532], ["Cr", "2i", 0.304, 0.8002, 0.0562], ["P", "2i", 0.0328, 0.6212, 0.7016], ["P", "2i", 0.1275, 0.9336, 0.338], ["P", "2i", 0.3866, 0.1658, 0.0987], ["P", "2i", 0.4735, 0.6637, 0.2752], ["O", "2i", 0.0522, 0.1486, 0.6795], ["O", "2i", 0.0776, 0.729, 0.8737], ["O", "2i", 0.0937, 0.4699, 0.7116], ["O", "2i", 0.1115, 0.7207, 0.6073], ["O", "2i", 0.1466, 0.9015, 0.1688], ["O", "2i", 0.1617, 0.4278, 0.4173], ["O", "2i", 0.1772, 0.1184, 0.4209], ["O", "2i", 0.2139, 0.2016, 0.074], ["O", "2i", 0.2641, 0.8614, 0.4419], ["O", "2i", 0.3297, 0.5721, 0.0985], ["O", "2i", 0.347, 0.9861, 0.9939], ["O", "2i", 0.3666, 0.3822, 0.7487], ["O", "2i", 0.449, 0.6187, 0.4155], ["O", "2i", 0.4842, 0.8461, 0.2855], ["O", "2i", 0.5017, 0.2775, 0.0342], ["O", "2i", 0.5001, 0.8124, 0.7228]], "relaxed_in": "r²SCAN+U (U = 1 eV on Cr)", "starting_structure": "a calculated one from the Materials Project"}, "values": {"band_gap_eV": 0.07, "gap_type": "direct", "valence_top_at": "zone-boundary point k = (0.5, 0, 0)", "conduction_bottom_at": "zone-boundary point k = (0.5, 0, 0)", "least_direct_gap_eV": 0.07, "sizes_of_the_largest_moments_within_atomic_spheres_μB": {"Cr": 3.21}}, "ground_state": {"method": "r²SCAN+U", "program": "dft", "energy_above_hull_meV_per_atom": 115, "band_gap_eV": 0.0, "magnetic_order": "ferrimagnetic", "kind_of_order_is_decided_in_this_method": false}, "notes_on_the_results": {"notes": ["Both edges belong to the majority spin.", "The valence bands are as high at the zone-boundary point k = (0.5, 0, −0.5), to within 0.01 eV.", "The remaining notes are on the crystal's structure and ground state.", "The magnetic order is undecided, since the lowest states are too close to rank with confidence.", "The ground state's Fermi level lies about 0.1 eV above a gap of about 0.5 eV, with 2 electrons between them for every 49 atoms, and less than 0.1 eV below a gap of about 0.4 eV, with 1 hole between them for every 49 atoms.", "The crystal comes out as a metal with its U, which suits insulators: a U favours moments, and an order of charges or orbitals that would open a gap can be missed."]}, "run_times": {"this_property": ["HSE06 single point with band energies, 3 runs (49 atoms, 3×3×3 k-mesh, spin-polarised): from 3.2 min (bands at 7 k-points) to 3.8 min (bands at 11 k-points) on 32 vCPUs (Intel Xeon), summing to 10 min.", "PBEsol+U single point, 6 runs (49 atoms, 8 k-points, spin-polarised): 7 to 13 s each on 16 vCPUs (AMD EPYC), summing to 60 s.", "PBEsol+U search for the lowest filling of the orbitals (49 atoms, 8 k-points, spin-polarised, light settings): 89 s on 16 vCPUs (AMD EPYC).", "Together these used 6.1 vCPU-hours."]}}